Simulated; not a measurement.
{"formula": "Ca5SnTe6", "space_group": "C2/m", "property": "electronic permittivity and Born charges", "method": {"name": "HSE06 perturbation theory, with the ions held, on the structure from r²SCAN+rVV10", "program": "our DFT code", "known_error": "In our tests of HSE06 on 19 crystals without moments, the electronic permittivity was typically 2% from the measured one, and at worst 35% too low."}, "notes": ["The indices and the reflectance, at normal incidence, hold well below the gap and above the vibrations, and the polarisability is by Clausius and Mossotti's relation. A single permittivity is a mean over directions, and the single index and the reflectance follow from the mean electronic permittivity. The principal indices are listed lowest first, and the birefringence is their spread.", "Tensors have x along a and y in the plane of a and b, and a Born tensor is that of the atom at its site's listed position, with a row for each direction of the field. An element's sites are numbered in the structure's order.", "The structure's stability wasn't tested in HSE06.", "The values leave out spin–orbit coupling.", "The remaining notes are on the crystal's structure and ground state.", "The gap in r²SCAN+rVV10 is typically 20 to 30% too narrow, by our tests."], "structure": {"cell": {"a": 7.788, "b": 13.488, "c": 7.787, "beta": 109.47}, "sites": [["Ca", "2a", 0, 0, 0], ["Ca", "4g", 0, 0.3348, 0], ["Ca", "4h", 0, 0.1671, 0.5], ["Sn", "2d", 0, 0.5, 0.5], ["Te", "4i", 0.2492, 0, 0.7496], ["Te", "8j", 0.2495, 0.1669, 0.2494]], "relaxed_in": "r²SCAN+rVV10", "starting_structure": "a calculated one from the Alexandria database"}, "values": {"electronic_permittivity": 7.08, "refractive_index": 2.66, "principal_refractive_indices": [2.657, 2.66, 2.664], "birefringence": 0.008, "reflectance_below_the_gap": 0.206, "electronic_polarisability_Å3_per_formula_unit": 61.6, "electronic_permittivity_tensor": [[7.1, 0, 0.01], [0, 7.08, 0], [0.01, 0, 7.06]], "born_charges_e": [{"site": "Ca1", "mean": 2.5, "tensor": [[2.74, 0, -0.1], [0, 1.99, 0], [-0.11, 0, 2.77]]}, {"site": "Ca2", "mean": 2.5, "tensor": [[2.18, 0, 0.06], [0, 2.56, 0], [0.07, 0, 2.77]]}, {"site": "Ca3", "mean": 2.23, "tensor": [[2.41, 0, 0], [0, 2.42, 0], [0, 0, 1.86]]}, {"site": "Sn", "mean": 3.97, "tensor": [[4.04, 0, 0.02], [0, 4.01, 0], [0.04, 0, 3.85]]}, {"site": "Te1", "mean": -2.65, "tensor": [[-2.99, 0, 0.49], [0, -2.33, 0], [0.46, 0, -2.62]]}, {"site": "Te2", "mean": -2.66, "tensor": [[-2.5, 0.37, -0.25], [0.23, -2.82, 0.43], [-0.25, 0.42, -2.66]]}]}, "ground_state": {"method": "r²SCAN+rVV10", "program": "our DFT code", "energy_above_hull_meV_per_atom": 19, "magnetic_order": "none"}, "repeats": [{"of": "the electrons' response", "report": ["Electronic permittivity: no result. By our estimate, VASP's finite fields in HSE06 would take longer for this cell and gap than we allow."]}], "run_times": {"this_property": ["Our DFT code, HSE06 single point (12 atoms, 18 k-points): 15 s on 16 vCPUs (AMD EPYC).", "Our DFT code, HSE06 DFPT permittivity and Born charges with their ground state (12 atoms, 18 k-points, further k-points of its own for the field's response): 7.6 min on 32 vCPUs (Intel Xeon).", "Together these used 4.1 vCPU-hours."]}}